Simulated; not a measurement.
{"formula": "ZnCo2O4", "space_group": "Fd-3m", "property": "the band gap in the modified Becke–Johnson potential, a semilocal stand-in for a hybrid", "method": {"name": "the mBJ potential, starting from the crystal as relaxed in r²SCAN+U (U = 2.3 eV on Co)", "program": "VASP 6.6.1", "run_in": "mBJ", "in_general": "Tran and Blaha's potential (2009) is made for gaps. It is self-consistent on the ground state's structure and magnetic order, without spin–orbit coupling. In our tests against measured gaps, it erred by 0.2 eV without bias for 29 common s–p semiconductors, where r²SCAN was 0.55 too low. mBJ averaged 0.7 too low for wide-gap insulators, 0.4 for empty d shells and 1.3 for copper(I). Open d shells can be far off. VASP gives the potential and its levels, and our own scripts find the band edges.", "caveats": ["The authors of mBJ fitted its two parameters to the measured band gaps of 23 solids, and this crystal may have been among them."]}, "values": {"band_gap_in_mBJ_in_eV": 3.74, "excess_of_the_least_direct_gap_over_the_band_gap_in_mBJ_in_eV": 0.08}, "structure": {"origin_choice": 2, "cell": {"a": 8.068}, "sites": [["Zn", "8a", 0.125, 0.125, 0.125], ["Co", "16d", 0.5, 0.5, 0.5], ["O", "32e", 0.2638, 0.2638, 0.2638]], "relaxed_in": "r²SCAN+U (U = 2.3 eV on Co)", "starting_structure": "a calculated one from the Materials Project"}, "notes_on_the_results": {"notes": ["Band gap in mBJ, by VASP, on the structure that r²SCAN+U gave: 3.74 eV, indirect, from a point near k = (0.67, 0.67, 0) to a point near k = (0.89, 0, 0). The least direct gap is 3.83 eV, at a point near k = (0.89, 0, 0). Here k is in the reciprocal axes of the conventional cell.", "The potential's strength c, which follows from the cell's mean of |∇ρ|/ρ, is 1.45. Becke and Johnson's own potential has c = 1.", "Band gap in r²SCAN+U itself, by our DFT code in the ground state: 2.62 eV, indirect, from a point near k = (0.68, 0.68, 0) to a point near k = (0.89, 0, 0)."]}, "run_times": {"this_calculation": ["VASP, mBJ ground state and band-edge search (14 atoms, 4×4×4 k-mesh): 4.0 min on 16 vCPUs (AMD EPYC)."]}}